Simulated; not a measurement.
{"formula": "Fr4Ca3H10", "space_group": "I4/mmm", "property": "relaxed structure and formation energy", "method": {"name": "r²SCAN", "program": "dft", "known_error": "On compounds other than oxides and halides in our tests, it missed measured formation enthalpies by 0.06 eV per atom and volumes by 1.6% on average."}, "notes": ["The values with spin–orbit coupling rest on a further run, with no atom moved. All the others leave it out.", "The hull is built from a list of measured and predicted phases of these elements, in the same method. Most of those were relaxed by a learned potential and then loosely by DFT, which in a few left the potential's cell as it was.", "The formation energy leaves out zero-point energy, which matters with so much hydrogen.", "A label such as Fr1 counts that element's sites, in the structure's order.", "The formation energy is relative to bcc Fr (a calculated form, as the solid has never been made), fcc Ca and H₂ molecules.", "Our list of phases has no other structure of this formula, so none was compared.", "Nearly all the compounds of Fr from which the hull is built are copies of like elements' compounds, so a missing competing phase is likelier than usual.", "Francium has no stable isotope, so this crystal is radioactive.", "The gap in r²SCAN is typically 20 to 30% too narrow, by our tests."], "values": {"formation_energy_eV_per_atom": -0.445, "energy_above_hull_meV_per_atom": 7, "band_gap_eV": 3.18, "gap_is_direct": true, "least_direct_gap_eV": 3.18, "density_g_per_cm3": 4.58, "volume_Å3_per_atom": 21.79, "magnetic_order": "none", "formation_energy_with_spin_orbit_eV_per_atom": -0.447, "band_gap_with_spin_orbit_eV": 3.14, "least_direct_gap_with_spin_orbit_eV": 3.14, "dimensions_of_bonding": 3, "is_polar": false, "nearest_neighbours_Å": {"Ca–H": 2.28, "Fr–H": 3.26}, "neighbours": {"Fr1": "9 H (1 at 3.26, 4 at 3.28 and 4 at 3.29 Å)", "Fr2": "12 H (4 at 3.28, 4 at 3.29 and 4 at 3.30 Å) [FrH₁₂ cuboctahedron]", "Ca1 and Ca2": "6 H at 2.28 to 2.33 Å [CaH₆ octahedron]", "H1, H2 and H4": "2 Ca at 2.32 to 2.33 Å (179 to 180° apart) and 4 Fr at 3.28 to 3.30 Å", "H3": "1 Ca at 2.28 Å and 5 Fr (1 at 3.26 and 4 at 3.28 Å)"}, "lowest_mixture_of_other_formulas": [{"formula": "Fr2CaH4", "space_group": "I4/mmm", "share_of_atoms": 0.824, "formation_energy_eV_per_atom": -0.404, "structure_is_by_analogy": true}, {"formula": "CaH2", "space_group": "Pnma", "share_of_atoms": 0.176, "formation_energy_eV_per_atom": -0.673, "structure_is_from": "the Materials Project"}], "energy_above_that_mixture_meV_per_atom": 7}, "structure": {"cell": {"a": 4.639, "c": 34.432}, "sites": [["Fr", "4e", 0, 0, 0.2962], ["Fr", "4e", 0, 0, 0.4324], ["Ca", "2a", 0, 0, 0], ["Ca", "4e", 0, 0, 0.1352], ["H", "4c", 0, 0.5, 0], ["H", "4e", 0, 0, 0.0674], ["H", "4e", 0, 0, 0.2015], ["H", "8g", 0, 0.5, 0.1358]], "relaxed_in": "r²SCAN", "before_relaxation": {"source": "a guess, made by putting other elements into another crystal's structure, with its cell estimated from like compounds, by learned potentials and a fit to DFT's volumes", "space_group": "I4/mmm", "cell": {"a": 4.648, "c": 34.259}, "sites": [["Fr", "4e", 0, 0, 0.2965], ["Fr", "4e", 0, 0, 0.4321], ["Ca", "2a", 0, 0, 0], ["Ca", "4e", 0, 0, 0.1362], ["H", "4c", 0, 0.5, 0], ["H", "4e", 0, 0, 0.0681], ["H", "4e", 0, 0, 0.2038], ["H", "8g", 0, 0.5, 0.1366]]}}, "notes_on_the_results": {"notes": ["DFT reaches this structure both by itself and after a learned potential has taken the relaxation's first steps. No distortion of lower symmetry was looked for, except any that an order of spins or orbitals brings, so the crystal may be unstable against one.", "Through its 6 H, Ca1 shares corners with 6 Ca (Ca–H–Ca 180°). Through its 6 H, Ca2 shares corners with 5 Ca (Ca–H–Ca 179 to 180°). That count leaves out Fr.", "The relaxed crystal is itself among the listed phases, one built by analogy with a form of Cs₄Ca₃H₁₀.", "No moments survive from a start with parallel spins.", "The band gap is direct, at the zone-boundary point k = (0.5, 0, 0.5). Here k is in the reciprocal axes of the conventional cell."]}, "run_times": {"relaxation_and_ground_state": ["The learned potential PET-MAD, first guess at the structure, which DFT may not use (17 atoms): 19 s on 4 vCPUs (AMD EPYC).", "r²SCAN single point, 4 runs (17 atoms): from 9 s (25 k-points) to 28 s (25 k-points, spin-polarised) on 4 vCPUs (Intel Xeon), summing to 79 s.", "r²SCAN relaxation, 2 runs (17 atoms, 25 k-points): 31 s (4 steps) and 54 s (6 steps) on 4 vCPUs (Intel Xeon).", "r²SCAN single point with band energies (17 atoms, 25 k-points, bands at 50 k-points): 6 s on 16 vCPUs (AMD EPYC).", "r²SCAN single point with band energies, 2 runs (17 atoms, 25 k-points): 14 s (bands at 18 k-points) and 15 s (bands at 11 k-points) on 4 vCPUs (Intel Xeon).", "r²SCAN+SOC single point with band energies (17 atoms, 25 k-points, bands at 10 k-points): 18 s on 16 vCPUs (AMD EPYC).", "Together these used 21 vCPU-minutes."]}}